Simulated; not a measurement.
{"formula": "Li3NpSe4", "space_group": "P2/c", "property": "relaxed structure and formation energy", "method": {"name": "r²SCAN", "program": "dft", "known_error": "On compounds of Pa to Cm in our tests, with or without rVV10, it missed over 50 measured formation enthalpies by 0.07 to 0.08 eV per atom and 147 volumes by 2.2% on average."}, "notes": ["A learned potential took the relaxation's first steps, and DFT finished it. No distortion of lower symmetry was looked for, except any that an order of spins or orbitals brings, so the crystal may be unstable against one.", "The values with spin–orbit coupling rest on a further run, with no atom moved and the spins started along c. All the others leave it out. With Pa to Cm we haven't tested the coupling's effect on the formation energy against measurement, and it can differ much between functionals and between programs.", "The hull is built from a list of measured and predicted phases of these elements, in the same method. Most of those were relaxed by a learned potential and then loosely by DFT, which in a few left the potential's cell as it was.", "In our tests the cohesive energies of Th to Cm missed by up to 1 eV per atom.", "A label such as Li1 counts that element's sites, in the structure's order.", "The formation energy is relative to bcc Li, α-Np and trigonal Se.", "Our list of phases has no other structure of this formula, so none was compared.", "A partly filled 5f shell has several states in r²SCAN, and a calculation can end in one that is up to 0.1 eV per atom above the lowest, with another gap and another ranking of the magnetic orders.", "The moments on neptunium are the spins alone, without the orbital moment, which opposes the spin and is usually as large or larger. The real moments on neptunium, and their order, may be quite different, or they may vanish.", "Neptunium has no stable isotope, so this crystal is radioactive.", "r²SCAN can choose the wrong magnetic order, or give one to a crystal that really has none."], "caution": "Some of these results are doubtful; see the notes after them.", "values": {"formation_energy_eV_per_atom": -1.382, "energy_above_hull_meV_per_atom": 59, "cohesive_energy_eV_per_atom": 3.78, "band_gap_eV": 0.59, "gap_is_direct": false, "least_direct_gap_eV": 0.64, "density_g_per_cm3": 5.46, "volume_Å3_per_atom": 21.8, "magnetic_order": "antiferromagnetic", "kind_of_order_is_decided_in_this_method": true, "net_moment_μB_per_formula_unit": 0.0, "formation_energy_with_spin_orbit_eV_per_atom": -1.392, "band_gap_with_spin_orbit_eV": 0.49, "dimensions_of_bonding": 3, "is_polar": false, "nearest_neighbours_Å": {"Np–Se": 2.67, "Li–Se": 2.72}, "neighbours": {"Li1": "6 Se (2 at 2.72, 2 at 2.73 and 2 at 2.97 Å) [LiSe₆ octahedron, angles 85 to 94°]", "Li2": "6 Se (2 at 2.72, 2 at 2.84 and 2 at 2.86 Å) [LiSe₆ octahedron, angles 86 to 94°]", "Li3": "6 Se (2 at 2.74, 2 at 2.86 and 2 at 2.89 Å) [LiSe₆ octahedron, angles 84 to 93°]", "Np": "6 Se (2 at 2.67, 2 at 2.76 and 2 at 2.80 Å) [NpSe₆ octahedron, angles 85 to 93°]", "Se1": "1 Np at 2.67 Å and 5 Li at 2.72 to 2.89 Å", "Se2": "2 Np at 2.76 and 2.80 Å and 4 Li (1 at 2.84, 2 at 2.86 and 1 at 2.97 Å)"}, "shortest_distances_of_other_pairs_Å": {"Li–Li": 3.72, "Li–Np": 3.77}, "lowest_mixture_of_other_formulas": [{"formula": "Li2Se", "space_group": "Fm-3m", "share_of_atoms": 0.562, "formation_energy_eV_per_atom": -1.429, "structure_is_from": "the Materials Project"}, {"formula": "NpSe3", "space_group": "P2_1/m", "share_of_atoms": 0.25, "formation_energy_eV_per_atom": -1.282, "structure_is_from": "the Materials Project"}, {"formula": "NpSe2", "space_group": "Pbcm", "share_of_atoms": 0.188, "formation_energy_eV_per_atom": -1.69, "structure_is_by_analogy": true}], "energy_above_that_mixture_meV_per_atom": 59}, "structure": {"cell": {"a": 6.788, "b": 7.928, "c": 6.901, "beta": 110.11}, "sites": [["Li", "2e", 0, 0.1085, 0.25], ["Li", "2e", 0, 0.639, 0.25], ["Li", "2f", 0.5, 0.8829, 0.25], ["Np", "2f", 0.5, 0.3585, 0.25], ["Se", "4g", 0.2453, 0.1263, 0.0101], ["Se", "4g", 0.2599, 0.3846, 0.5002]], "relaxed_in": "r²SCAN", "before_relaxation": {"source": "a calculated one from the Alexandria database", "space_group": "P2/c", "cell": {"a": 6.782, "b": 7.893, "c": 6.912, "beta": 110.25}, "sites": [["Li", "2e", 0, 0.1137, 0.25], ["Li", "2e", 0, 0.6353, 0.25], ["Li", "2f", 0.5, 0.8813, 0.25], ["Np", "2f", 0.5, 0.3603, 0.25], ["Se", "4g", 0.2463, 0.1264, 0.0085], ["Se", "4g", 0.2577, 0.3829, 0.5004]]}}, "notes_on_the_results": {"notes": ["Through its 6 Se, Li1 shares edges with 10 Li and 2 Np, and corners with 2 Li (Li–Se–Li 176°) and 4 Np. Through its 6 Se, Li2 shares edges with 8 Li and 4 Np, and corners with 4 Li (Li–Se–Li 176 to 177°) and 2 Np. Through its 6 Se, Li3 shares edges with 8 Li and 4 Np, and corners with 6 Li (Li–Se–Li 176 to 177°). Through its 6 Se, Np shares edges with 10 Li and 2 Np, and corners with 6 Li.", "Its gap is called direct or indirect in the zone of the magnetic cell, which is twice as large as the crystal's primitive cell and folds its bands. r²SCAN puts the filled 5f levels of neptunium too high and the empty ones too low, so the real gap may be much wider than r²SCAN's.", "Spin–orbit coupling changes the gap by at most a third, and on average narrows the direct gaps by under a third of the least one, so the bands are taken not to be inverted by it. Its band edges weren't searched for again with spin–orbit coupling, so its gap with that may be too wide."]}, "run_times": {"relaxation_and_ground_state": ["The learned potential PET-OMat, first guess at the structure, which DFT may not use (16 atoms): 11 s on 4 vCPUs (Intel Xeon).", "r²SCAN single point, 2 runs (16 atoms): 30 s (60 k-points, light settings) and 37 s (36 k-points, spin-polarised) on 4 vCPUs.", "r²SCAN single point, 19 runs (spin-polarised): from 16 s to 5.2 min (both of those: 16 atoms, 60 k-points, light settings) on 16 vCPUs (Intel Xeon), summing to 30 min.", "r²SCAN relaxation (16 atoms, 60 k-points, spin-polarised, 7 steps): 2.9 min on 16 vCPUs (Intel Xeon).", "r²SCAN single point with band energies, 3 runs (32 atoms, spin-polarised): from 54 s (24 k-points, bands at 13 k-points) to 2.9 min (72 k-points, bands at 97 k-points) on 16 vCPUs (Intel Xeon), summing to 5.3 min.", "r²SCAN+SOC single point with band energies (32 atoms, 24 k-points, bands at 13 k-points): 13 min on 16 vCPUs (Intel Xeon).", "Together these used 14 vCPU-hours."]}}